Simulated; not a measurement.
{"formula": "NiVO4", "space_group": "Cm", "property": "lattice thermal conductivity", "of": {"temperature_K": 300}, "method": {"name": "harmonic phonons by finite displacements in r²SCAN+U", "program": "Our DFT code for the forces and phonopy 4.13 for the interpolation, with our own scripts for the force constants and sums", "known_error": "In our tests of r²SCAN, 11 of 136 crystals with a measured structure had an imaginary mode, and in 7 crystals whose lowest mode was at 20i to 73i cm⁻¹, VASP's lay within 9 cm⁻¹ of it."}, "notes": ["Wavevectors q are in the reciprocal axes of the conventional cell.", "The remaining notes are on the crystal's structure and ground state.", "In our tests on oxides, the gap in r²SCAN with a U missed measured ones by 0.5 eV on average, and was about as often too wide as too narrow.", "r²SCAN+U can choose the wrong magnetic order, or give one to a crystal that really has none."], "structure": {"cell": {"a": 8.667, "b": 6.354, "c": 5.606, "beta": 129.81}, "sites": [["Ni", "2a", 0, 0, 0], ["Ni", "2a", 0.4834, 0, 0.73], ["V", "2a", 0.0346, 0, 0.5371], ["V", "2a", 0.5175, 0, 0.2851], ["O", "2a", 0.2924, 0, 0.7937], ["O", "2a", 0.3066, 0, 0.2967], ["O", "2a", 0.6581, 0, 0.1639], ["O", "2a", 0.684, 0, 0.6812], ["O", "4b", 0.4872, 0.3123, 0.7264], ["O", "4b", 0.4887, 0.3053, 0.2503]], "relaxed_in": "r²SCAN+U (U = 2.4 eV on Ni and 1 eV on V)", "starting_structure": "a calculated one from the Alexandria database"}, "values": {"conductivity_W_per_m_K": null}, "ground_state": {"method": "r²SCAN+U", "program": "our DFT code", "energy_above_hull_meV_per_atom": 136, "magnetic_order": "ferromagnetic"}, "notes_on_the_results": {"notes": ["No conductivity was calculated, since the Boltzmann equation needs every phonon to be real.", "There are imaginary modes at 3 of the 6 wavevectors that were calculated. The lowest calculated mode is 37i cm⁻¹ at q = (0, 0, 1/2). It has 86% of its kinetic energy on V, and moves the atoms mostly along b. V moves furthest. So the crystal would distort at 0 K, unless zero-point motion prevents it. Heat can make such a structure stable, which harmonic phonons can't show.", "The remaining notes are on the crystal's structure and ground state.", "The crystal's relaxation began in space group I4_1md with 12 atoms in the primitive cell, and didn't keep that symmetry."]}, "run_times": {"this_property": ["Our DFT code, r²SCAN+U single point, 183 runs (spin-polarised): from 45 s (24 atoms, 240 k-points) to 3.7 min (48 atoms, 120 k-points) on 16 vCPUs (AMD EPYC), summing to 6.9 h.", "Our DFT code, PBEsol+U single point, 5 runs (spin-polarised): from 13 s (24 atoms, 24 k-points, light settings) to 36 s (12 atoms, 7×7×7 k-mesh) on 4 vCPUs (AMD EPYC), summing to 2.0 min.", "Our DFT code, PBEsol+U single point, 2 runs (24 atoms, 192 k-points, spin-polarised): 31 to 33 s each on 16 vCPUs (AMD EPYC).", "Our DFT code, PBEsol+U search for the lowest filling of the orbitals, 2 runs (24 atoms, 16 k-points, spin-polarised, light settings): 20 to 49 s each on 4 vCPUs (AMD EPYC).", "Our DFT code, PBEsol+U relaxation (24 atoms, 96 k-points, spin-polarised, 7 steps): 43 s on 16 vCPUs (AMD EPYC).", "Our DFT code, PBEsol+U single point with band energies, 2 runs (12 atoms, 7×7×7 k-mesh, spin-polarised): 15 s (bands at 26 k-points) and 26 s (bands at 284 k-points) on 16 vCPUs (AMD EPYC).", "Our DFT code, PBEsol+U DFPT permittivity and Born charges with their ground state (12 atoms, 7×7×7 k-mesh, 8×8×8 k-mesh for the density and further k-points of its own for the field's response, spin-polarised): 4.6 min on 16 vCPUs (AMD EPYC).", "phonopy, phonon spectrum and thermal properties from given force constants (12 atoms): 8 s on 4 vCPUs (AMD EPYC).", "phonopy, phonon density of states from given force constants (12 atoms): 4 s on 4 vCPUs (AMD EPYC).", "Together these used 113 vCPU-hours."]}}